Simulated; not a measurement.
{"step": "SiH3SiHSiH3* → SiH3SiH* + SiH3*", "face": "tetragonal WSi₂(112)", "about": "Part of a network of reactions for the thermal atomic layer deposition of WSi2 on itself. The slab was cut from the crystal at rev-vdW-DF2's lattice (a = 3.226, c = 7.858 Å), and is 8.4 Å thick, with its lowest 57% of atoms held and Si outermost. In rev-vdW-DF2 it had the lowest surface energy of 19 endings of 9 low-index faces that aren't polar, each in its smallest cell, at chemical potentials midway between those of the film's equilibria with its two neighbouring solids. In rev-vdW-DF2's tests of this slab with Cl, CO and an adatom, a finer k-mesh than the energies' moved an energy of adsorption by up to 0.005 eV (0.3%), a wider cell (where the site was the same) by 0.04 eV (2.4%), and more held layers by 0.09 eV (5.5%), where the percentages are of those energies' mean size. Its outer atoms shift off their symmetric places, in patterns that lie within 0.02 eV a cell of one another. The film is taken to be this form of the crystal, though it may grow in another, or be amorphous.", "method": "Plane-wave PAW DFT in our DFT code. rev-vdW-DF2 made the structures and vibrations, from starts that learned potentials proposed, and r²SCAN+rVV10, optB88-vdW and RPBE are single points on those structures. optB88-vdW is close kin to rev-vdW-DF2, so their agreement shows little, and RPBE has no dispersion, so it binds large fragments too weakly. A star marks what is adsorbed. Each fragment is alone in its cell on a clean face, where a film that grows is crowded and rough. Energies are electronic, with no zero-point energy unless they say so. The slab is W24Si60, with its lowest 48 atoms held, in a cell of 1.24 nm² by 27.5 Å, with a dipole correction. Its k-mesh is 2×2 shifted for structures and 3×3 for energies, which are extrapolated from a Gaussian smearing of 0.2 eV. Each energy had a search for lower electronic states. rev-vdW-DF2's also tested for a magnet, and the other methods have spin only where it found one. Wavenumbers are with the slab held still, so by the reduced mass the stretch of a bond to one of its atoms is too low, by up to about half where that atom is much the lighter. Reactants and products are each at their lowest found, and apart, from runs that aren't among those timed here. Atoms count as bonded within 1.22 times the sum of their covalent radii plus 0.1 Å, and hollows of different stacking aren't told apart.", "search": "The learned potential PET-MAD began 18 scans and 40 guesses with the bonds half made, and refined the lowest, which it also tried at 24 other places. Another learned potential climbed from 32 copies of the lowest tops. A second search began from a low pose of SiH3SiHSiH3* that DFT had relaxed, and DFT also tried pulling that apart. DFT tried 4 of the lowest paths, and a lower one may exist. Moves between sites and conformers are taken to be faster than the step. One calculator jumped between all these structures, which is the likely cause of any warning on its trajectory's energy.", "known_errors": ["Against 15 barriers of small molecules on Ru, Rh, Ir and NiAl, derived from measurements (three are those of functionals that match molecular beams, one of them RPBE), the mean absolute error was 0.41 eV (46% of the mean size) in rev-vdW-DF2, 0.50 (55%) in r²SCAN+rVV10, 0.35 (39%) in optB88-vdW and 0.16 (18%) in RPBE. On average rev-vdW-DF2 put the 7 from the gas 0.56 eV (77%) too low, the 5 splittings on the surface 0.29 eV (31%) too low and the 3 recombinations 0.28 eV (22%) too high. In rev-vdW-DF2, 29 differences between them of over 0.2 eV (0.87 on average) were 58% off, and 86% had the right sign. So rev-vdW-DF2 missed our pass mark (0.2 eV and 25%, with differences under 50% off and 85% right in sign). RPBE met it. Trends between faces are barely tested. No measured case had a halogen, a precursor or a large ligand, or was on Mo or a silicide.", "A random 162 steps were searched again on PET-MAD alone, about three times as hard and from another seed. In rev-vdW-DF2 its top was over 0.1 eV lower (about 14% of a typical barrier) in 24, and that much higher in 11. Only 10 of the lower ones were converged saddles that lead to the products, and those were at most 0.5 eV lower.", "As a test of the program alone, VASP made r²SCAN+rVV10 single points on the same structures for 1099 steps of smaller fragments without spin. Its barriers differed from our DFT code's by a mean 0.004 eV (0.6% of their mean size), and by at most 0.03."], "outcome": "On the lowest proposed path DFT found no saddle, and its start relaxed straight to the products. The top is no stationary point: DFT relaxed it with its reacting coordinates held where PET-MAD's path was highest, and with springs on any other bond within the adsorbate that was about to part.", "top_above_the_reactants_eV": {"r²SCAN+rVV10": 0.4, "optB88-vdW": 0.53, "RPBE": 0.58}, "reaction_energy_eV": {"rev-vdW-DF2": -0.53, "r²SCAN+rVV10": -0.66, "optB88-vdW": -0.45, "RPBE": -0.46, "range": "0.21 eV, 40% of their mean size (0.21 eV without RPBE)", "signs": "agree"}, "rates": {"about": "By transition-state theory, at kT/h over the highest in free energy of the top and the two sides, with no tunnelling, diffusion or count of equivalent paths. Where two fragments meet, a constant is per site, and is to be multiplied by both coverages. The adsorbate's atoms vibrate harmonically on a rigid slab, with imaginary modes and those under 50 cm⁻¹ raised to that, which understates the entropy of what is loosely bound.", "°C": [200, 300, 400], "forward": {"rev-vdW-DF2_zero_point_change_to_the_top_eV": -0.02, "rev-vdW-DF2_prefactor_over_the_top_at_300_°C_per_s": "8.5e+11", "log10_rate_constant_per_s": {"rev-vdW-DF2": [8.1, 8.8, 9.2], "r²SCAN+rVV10": [7.9, 8.6, 9.1], "optB88-vdW": [6.5, 7.4, 8.1], "RPBE": [6.0, 7.0, 7.8], "range": [2.1, 1.8, 1.4], "range_without_RPBE": [1.6, 1.4, 1.1]}}, "backward": {"rev-vdW-DF2_zero_point_change_to_the_top_eV": -0.02, "rev-vdW-DF2_prefactor_over_the_top_at_300_°C_per_s": "9.7e+11", "log10_rate_constant_per_s": {"rev-vdW-DF2": [2.4, 4.1, 5.3], "r²SCAN+rVV10": [0.8, 2.8, 4.2], "optB88-vdW": [1.7, 3.5, 4.8], "RPBE": [1.1, 3.0, 4.4], "range": [1.6, 1.3, 1.1], "range_without_RPBE": [1.6, 1.3, 1.1]}}}, "in_rev-vdW-DF2": {"apart": {"SiH3SiHSiH3*": "Si to 1 Si", "SiH3*": "Si to 1 Si", "SiH3SiH*": "Si to 1 Si and 1 W"}, "along_the_path": {"top": {"eV_against_the_top_on_the_structures_mesh": 0.0, "parting_Si1–Si5_Å": 2.47, "bonded": "Si to 1 Si; Si to 2 Si and 1 W"}, "after": {"eV_against_the_top_on_the_structures_mesh": -0.89, "parting_Si1–Si5_Å": 3.6, "bonded": "Si to 1 Si; Si to 1 Si and 1 W"}}, "at_the_top": {"bonds_to_the_slab_Å": {"Si1–Si(s)": [2.73], "Si5–Si(s)": [2.51, 2.93], "Si5–W(s)": [2.59]}, "own_bonds_Å": {"Si1–H2": 1.49, "Si1–H3": 1.51, "Si1–H4": 1.5, "Si1–Si5": 2.47, "Si5–H6": 1.51, "Si5–Si7": 2.38, "Si7–H8": 1.5, "Si7–H9": 1.5, "Si7–H10": 1.5}, "bader_charge_e": -0.06, "bader_charges_e": {"Si1": 1.81, "Si5": 0.63, "Si7": 1.95}, "work_function_eV": {"clean": 4.63, "with_it": 4.78}, "d_band_centre_of_the_bonded_atoms_when_clean_eV": -0.31, "largest_move_of_a_slab_atom_Å": 0.12, "wavenumbers_cm-1": "54i 50 58 96 108 128 140 177 222 285 401 441 454 477 496 573 706 816 838 880 895 909 932 2018 2035 2097 2118 2126 2142 2146", "structure_Å": "Si1 0.00 0.00 2.67; H2 1.43 -0.12 3.07; H3 -0.76 -0.40 3.92; H4 -0.38 1.43 2.45; Si5 -1.27 -1.70 1.41; H6 -2.58 -1.21 1.99; Si7 -0.50 -3.49 2.78; H8 -1.43 -3.60 3.95; H9 -0.47 -4.81 2.07; H10 0.88 -3.22 3.29; Si(s) 0.80 -0.13 0.06; W(s) -1.06 -1.60 -1.17; Si(s) -2.52 -3.40 0.05"}}, "notes": ["Another path has a saddle in rev-vdW-DF2, at +0.23 eV from this top."], "run_times": ["a search for a fragment's poses with the learned potential PET-MAD (94 atoms): 392 s on 16 vCPUs (AMD EPYC).", "a search for a step's saddles with the learned potential PET-MAD, 2 runs (94 atoms): 1,279 to 2,071 s each on 16 vCPUs (AMD EPYC, Intel Xeon).", "rev-vdW-DF2 search for a saddle and its ends in our DFT code, with the learned potential PET-MAD choosing the steps, 4 runs (94 atoms): 496 to 3,839 s each on 16 vCPUs (AMD EPYC, Intel Xeon).", "rev-vdW-DF2 relaxation of a slab in our DFT code (84 atoms): 26 s on 16 vCPUs (AMD EPYC).", "rev-vdW-DF2 single point on a slab in our DFT code, with a search for lower electronic states, 3 runs (84 to 94 atoms): 15 to 325 s each on 16 vCPUs (AMD EPYC).", "r²SCAN+rVV10 single point on a slab in our DFT code, with a search for lower electronic states, 2 runs (84 to 94 atoms): 90 to 117 s each on 16 vCPUs (AMD EPYC).", "optB88-vdW single point on a slab in our DFT code, with a search for lower electronic states, 2 runs (84 to 94 atoms): 30 to 52 s each on 16 vCPUs (AMD EPYC).", "RPBE single point on a slab in our DFT code, with a search for lower electronic states, 2 runs (84 to 94 atoms): 32 to 39 s each on 16 vCPUs (AMD EPYC, Intel Xeon).", "searches for saddles and their ends with a learned potential, and not DFT (94 atoms): 23 s on one shared H100.", "rev-vdW-DF2 force constants of an adsorbate by finite differences in our DFT code, 2 runs (94 atoms): 382 to 713 s each on 16 vCPUs (AMD EPYC)."]}